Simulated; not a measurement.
{"formula": "CsFeSbF6", "space_group": "P1", "property": "refractive index and optical absorption", "method": {"name": "r²SCAN+U by independent particles, moved to HSE06's gap, without excitons, local fields, phonons or spin–orbit coupling", "program": "dft", "known_error": "We have no test on magnets, and in our tests on 54 other crystals with direct gaps over 1.2 eV, it missed the refractive index measured below the gap by 3% on average."}, "notes": ["In a magnet one shift for all transitions is crude, and those within an ion's own shell, which colour many such crystals, are missing. If p, d or f levels of Sb form a band edge, spin–orbit coupling mixes them, which can brighten a weak or forbidden transition, though not one that parity forbids, and can shrink the spread between polarisations.", "The onsets share the error of HSE06's gap. In our tests on 44 magnetic insulators of 3d metals, HSE06 missed the measured gap, mostly an edge of absorption, by 0.7 eV on average, and was usually too wide.", "Coordinates of k are in the reciprocal axes of the conventional cell.", "The remaining notes are on the crystal's structure and ground state.", "In our tests on five chlorides and bromides, the gap in r²SCAN with a U was up to 1.5 eV too narrow. We have tested no fluoride, whose gap may be several eV too narrow.", "r²SCAN+U can choose the wrong magnetic order, or give one to a crystal that really has none."], "caution": "Some of these results are doubtful; see the notes after them.", "values": {"refractive_index_at_long_wavelengths": 1.57, "electronic_permittivity": 2.46, "refractive_index_at_589_nm": 1.59, "refractive_index_at_589_nm_by_polarisation": {"at 38° from c": 1.55, "at 49° from a": 1.6, "at 55° from a": 1.62}, "birefringence_at_long_wavelengths": 0.062, "birefringence_at_589_nm": 0.068, "abbe_number": 38, "onset_of_direct_absorption_at_1_per_μm_eV": 5.6, "onset_above_band_gap_eV": 1.54, "onset_of_direct_absorption_at_10_per_μm_eV": 5.71, "direct_absorption_at_589_nm_per_μm": 0, "efficiency_of_an_ideal_solar_cell_0.5_μm_thick_by_direct_absorption_percent": 0.0}, "structure": {"cell": {"a": 5.323, "b": 5.727, "c": 6.035, "alpha": 90.09, "beta": 88.02, "gamma": 67.71}, "sites": [["Cs", "1a", 0, 0, 0], ["Fe", "1a", 0.3277, 0.2874, 0.471], ["Sb", "1a", 0.6964, 0.6365, 0.506], ["F", "1a", 0.0372, 0.5233, 0.2654], ["F", "1a", 0.3383, 0.6145, 0.6413], ["F", "1a", 0.4826, 0.9281, 0.2924], ["F", "1a", 0.4807, 0.0857, 0.7205], ["F", "1a", 0.5805, 0.4396, 0.2834], ["F", "1a", 0.9455, 0.2522, 0.5709]], "relaxed_in": "r²SCAN+U (U = 2.5 eV on Fe)", "starting_structure": "a calculated one from the Alexandria database"}, "ground_state": {"method": "r²SCAN+U", "program": "dft", "energy_above_hull_meV_per_atom": 82, "magnetic_order": "ferromagnetic", "kind_of_order_is_decided_in_this_method": false}, "notes_on_the_results": {"notes": ["Every transition is moved up by 0.59 eV, which makes the least direct gap 4.09 eV, as in HSE06. The band gap in HSE06 is 4.07 eV, and without phonons nothing is absorbed between the two.", "The transition across r²SCAN+U's least direct gap, at a point near k = (0.12, −0.29, 0.44), is forbidden or nearly so: its Kane energy 2|p|²/m is under 0.01 eV. The first transition at that point whose mean Kane energy is 1 eV or more lies 2.84 eV higher.", "Direct absorption that is under 1 per μm, but can still matter in a thick piece, begins at the least direct gap of 4.09 eV.", "Some polarisation reaches 1 per μm at 4.18 eV, but from 4.27 to 5.16 eV none does, and only at 5.77 eV do they all. The first polarisation lies at 20° from a and the last at 40° from c, 87° apart. In between, the strongest absorption falls back to 0.12 per μm, at 4.60 eV.", "Up to 11 eV, the mean ε₂, smoothed by 0.1 eV, has peaks of 2.1 at 6.3 eV, 1.8 at 7.4 eV, 1.7 at 7.9 eV and 1.8 at 9.4 eV.", "A weaker band lies below the main absorption, and the onset at 1 per μm may be either's.", "The remaining notes are on the crystal's structure and ground state.", "The crystal's relaxation moved far from the starting structure.", "The magnetic order is undecided, since the lowest states are too close to rank with confidence."]}, "run_times": {"this_property": ["HSE06 single point with band energies (9 atoms, 36 k-points, bands at 7 k-points, spin-polarised): 37 s on 16 vCPUs (Intel Xeon).", "r²SCAN+U single point with independent-particle optics (9 atoms, 252 k-points, 126-point k-mesh for the optics, 82 bands, k·p interpolation between the k-points, spin-polarised): 69 s on 16 vCPUs (Intel Xeon).", "r²SCAN+U single point with independent-particle optics (9 atoms, 252 k-points, 1 k-point for the optics, 22 empty bands, spin-polarised): 1.7 min on 16 vCPUs (Intel Xeon).", "Together these used 56 vCPU-minutes."]}}